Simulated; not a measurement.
{"formula": "Mg2PdSn2", "space_group": "I4_1/amd", "property": "relaxed structure and formation energy", "method": {"name": "r²SCAN", "program": "dft", "known_error": "On alloys and other crystals with few anions or none in our tests, it missed measured formation enthalpies by 0.05 eV per atom and volumes by 1.5% on average. Its competing phases and elements may have used one too. Put on one zero, their energies agreed within 0.13 meV per atom in nine of ten, but about one magnetic run in fifty ended in another state."}, "notes": ["A learned potential took the relaxation's first steps, and DFT finished it. No distortion of lower symmetry was looked for, except any that an order of spins or orbitals brings, so the crystal may be unstable against one.", "The values with spin–orbit coupling rest on a further run, with no atom moved. All the others leave it out.", "The hull is built from a list of measured and predicted phases of these elements, in the same method. Most of those were relaxed by a learned potential and then loosely by DFT, which in a few left the potential's cell as it was.", "In our tests the cohesive energies of 22 transition metals missed by 0.4 eV per atom on average, and a compound carries its elements' errors in proportion.", "The states at the Fermi level are averaged over about 0.1 eV.", "The formation energy is relative to hcp Mg, fcc Pd (ferromagnetic in r²SCAN, unlike the real metal; the moments lower that metal by about 10 meV per Pd atom) and grey Sn.", "r²SCAN puts grey tin, the reference for Sn, about 0.1 eV per atom too far below white tin, the metal (against the real difference in Mehl et al., arXiv:2010.07168). So a metal's formation energy can be about 0.1 eV too high for each Sn atom, as our fit to measured intermetallics also finds, with a wide scatter. That changes its energy above the hull only where elemental Sn is a competing phase."], "caution": "Some of these results are doubtful; see the notes after them.", "values": {"formation_energy_eV_per_atom": -0.389, "energy_above_hull_meV_per_atom": 19, "cohesive_energy_eV_per_atom": 3.2, "band_gap_eV": 0.0, "states_at_fermi_level_per_eV_per_atom": 0.2, "unenhanced_sommerfeld_coefficient_mJ_per_K2_per_mol_of_atoms": 0.46, "density_g_per_cm3": 6.08, "volume_Å3_per_atom": 21.45, "magnetic_order": "none", "formation_energy_with_spin_orbit_eV_per_atom": -0.387, "band_gap_with_spin_orbit_eV": 0.0, "states_at_fermi_level_with_spin_orbit_per_eV_per_atom": 0.19, "dimensions_of_bonding": 3, "is_polar": false, "nearest_neighbours_Å": {"Mg–Pd": 2.73, "Pd–Sn": 2.77}, "neighbours": {"Mg": "2 Pd at 2.73 Å, 7 Sn (1 at 2.91, 2 at 3.08 and 4 at 3.30 Å) and 2 Mg at 3.12 Å", "Pd": "4 Mg at 2.73 Å and 4 Sn at 2.77 Å", "Sn": "2 Pd at 2.77 Å, 7 Mg (1 at 2.91, 2 at 3.08 and 4 at 3.30 Å) and 2 Sn at 3.03 Å"}, "lowest_mixture_of_other_formulas": [{"formula": "MgPdSn", "space_group": "F-43m", "share_of_atoms": 0.6, "formation_energy_eV_per_atom": -0.55, "structure_is_from": "OQMD"}, {"formula": "Mg2Sn", "space_group": "Fm-3m", "share_of_atoms": 0.3, "formation_energy_eV_per_atom": -0.26, "structure_is_from": "the Materials Project"}, {"formula": "Sn", "share_of_atoms": 0.1}], "energy_above_that_mixture_meV_per_atom": 19}, "structure": {"origin_choice": 2, "cell": {"a": 4.672, "c": 19.658}, "sites": [["Mg", "8e", 0, 0.25, 0.0527], ["Pd", "4a", 0, 0.75, 0.125], ["Sn", "8e", 0, 0.25, 0.2009]], "relaxed_in": "r²SCAN", "before_relaxation": {"source": "a guess, made by putting other elements into another crystal's structure, and relaxing or resizing it with learned potentials", "space_group": "I4_1/amd", "origin_choice": 2, "cell": {"a": 4.572, "c": 20.498}, "sites": [["Mg", "8e", 0, 0.25, 0.0545], ["Pd", "4a", 0, 0.75, 0.125], ["Sn", "8e", 0, 0.25, 0.1999]]}}, "notes_on_the_results": {"notes": ["Learned potentials relaxed some other structures of this formula and put them higher, and DFT didn't calculate them, so one may still be lower.", "No moments survive from a start with parallel spins.", "Its electrons could fill whole bands, but these overlap the next by at least 0.78 eV."]}, "run_times": {"relaxation_and_ground_state": ["The learned potential PET-MAD, first guess at the structure, which DFT may not use (10 atoms): 11 s on 4 vCPUs (Intel Xeon).", "r²SCAN single point, 4 runs (10 atoms): from 8 s (144 k-points, light settings) to 19 s (512 k-points) on 4 vCPUs (AMD EPYC), summing to 55 s.", "r²SCAN relaxation (10 atoms, 243 k-points, 7 steps): 10 s on 16 vCPUs (AMD EPYC).", "r²SCAN single point with band energies (10 atoms, 243 k-points, bands at 127 k-points): 11 s on 16 vCPUs (AMD EPYC).", "r²SCAN single point with density of states (10 atoms, 147 k-points, 1,176-point k-mesh for the density of states): 9 s on 16 vCPUs (AMD EPYC).", "r²SCAN+SOC single point with density of states (10 atoms, 147 k-points, 1,176-point k-mesh for the density of states): 27 s on 16 vCPUs (AMD EPYC).", "Together these used 20 vCPU-minutes."]}}